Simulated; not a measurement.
{"formula": "Fe2Rh3Al", "space_group": "Cmmm", "property": "magnetic moments under pressure", "method": {"name": "r²SCAN, from cells of slightly less and more volume with the shape and atoms relaxed, at 0 K", "program": "dft", "known_error": "In our tests of r²SCAN on three strongly magnetic metals, the net moment's fall with pressure was within 12% of the measured one in two of them, but three times too small in YFe₂, and in 29 crystals whose d ln m/d ln V was 1 or more, another meta-GGA found no magnetic order in half, and typically differed by a factor of two in the rest."}, "notes": ["The remaining notes are on the crystal's structure and ground state.", "r²SCAN puts the magnetic metals Cr, Fe and Co too low in energy beside many of their compounds, so one that has been made can seem unstable, most of all where that element is among its competing phases.", "r²SCAN can give a metal moments that are too large, or that the real one lacks, and can choose the wrong order."], "caution": "The crystal's structure or ground state is in some doubt; see the notes after the results.", "values": {"log_moment_slope_with_log_volume": 0.35, "hydrostatic_bulk_modulus_GPa": 212}, "structure": {"cell": {"a": 4.227, "b": 12.749, "c": 2.968}, "sites": [["Fe", "4i", 0, 0.3324, 0], ["Rh", "2c", 0.5, 0, 0.5], ["Rh", "4j", 0, 0.165, 0.5], ["Al", "2a", 0, 0, 0]], "relaxed_in": "r²SCAN", "starting_structure": "a calculated one from the Alexandria database"}, "ground_state": {"method": "r²SCAN", "program": "dft", "energy_above_hull_meV_per_atom": 19, "magnetic_order": "ferromagnetic"}, "notes_on_the_results": {"notes": ["With 2% less and more volume (steps of 0.02 in ln V), and the shape and atoms relaxed, in the same magnetic order, the pressure changes by +4.45 and −4.04 GPa, which is a bulk modulus of 212 GPa. Each 1% of volume changes a by 0.33%, b by 0.33% and c by 0.34%.", "The integral of the spin density's size, which is 1.59 μB per atom, changes by −0.67% when squeezed and by +0.72% when stretched, so d ln m/d ln V is 0.35. The net moment changes by −0.041 and +0.048 μB per formula unit.", "The remaining notes are on the crystal's structure and ground state.", "The ground state leaves out spin–orbit coupling, which is strong on Rh, and can change or remove the moments, and with them the order and any gap."]}, "run_times": {"this_property": ["r²SCAN relaxation in a fixed cell, 8 runs (6 atoms, 1,080 k-points, spin-polarised): from 15 s (3 steps) to 25 s (4 steps) on 16 vCPUs (AMD EPYC), summing to 2.8 min."]}}